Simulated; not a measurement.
{"title": "Ga(CH₃)₃(g) → Ga(CH₃)₂* + CH₃*, at two neighbouring top atoms (bare Si and bare Si) on otherwise H-covered Si(111)", "sort": "dissociative adsorption", "process": "epitaxy on Si from the vapour, or its doping, pretreatment or contamination", "equation": "Ga(CH₃)₃(g) → Ga(CH₃)₂* + CH₃*", "surface": "H-covered Si(111): unreconstructed. Each dangling bond bears H, except at the reacting site. The site is two neighbouring top atoms (Si and Si), which are bare. What it costs to uncover a site isn't counted. In the equation, * marks a group on the surface.", "molecules": ["trimethylgallium"], "series": [{"series": "dissociative adsorption, as the face changes (reaction: Ga(CH₃)₃(g) → Ga(CH₃)₂* + CH₃*; crystal: Si; cover of the other sites: H)", "what_changes": "the face", "here": "(111), at two neighbouring top atoms (bare Si and bare Si)"}, {"series": "dissociative adsorption, as the reaction changes (crystal: Si; face: (111); cover of the other sites: H; at two neighbouring top atoms (bare Si and bare Si))", "what_changes": "the reaction", "here": "Ga(CH₃)₃(g) → Ga(CH₃)₂* + CH₃*"}], "method": {"slab": "The slab has 8 atomic layers, and was built at the bulk's r²SCAN+rVV10 lattice constants. Its lowest two layers are held, as is the underside's ending of H. The top's reconstruction and cover were chosen, and weren't tested against others. For this record DFT relaxed all but the 27 held atoms of the slab's 88 (Si₇₂H₁₆), in a periodic cell of 11.53 by 11.53 Å at 120° (1.15 nm²) that is 30 Å high.", "dft": "Plane-wave PAW DFT in our DFT code, with a cutoff of 510 eV (around which the plane waves fade out), a 2×2 mesh of k-points shifted from Γ by 0.5 and 0.5 of a step, Gaussian smearing of 0.02 eV and a dipole correction. Each gas is one molecule in a box, at the same cutoff. Structures were converged on r²SCAN+rVV10's own forces, to 0.03 eV/Å unless a doubt says otherwise, by our optimiser, in which a learned potential only chooses the next point. Each energy is then a single point with a search for lower electronic states, magnetic ones included. The values in HSE06-D3(BJ), rev-vdW-DF2 and RPBE are such single points on r²SCAN+rVV10's structures, and not those methods' own minima or saddles. RPBE has no dispersion term, so can put a state that dispersion binds, as it does a large adsorbed molecule, far too high.", "search": "Paths were searched with the potential PET-MAD (PET-MAD-S 1.6, learned from r²SCAN without spin), with D3(BJ) added. From 2 choices of reacting atoms it relaxed 106 poses with the bonds half made, tried to climb from 12 of them to saddles, and drove the bonds from 10 other starts, and found 10 paths, repeats included. One of the lowest paths was then tried in DFT. A lower path, or another reaction altogether, may exist. Any barrier between the gas and the path's start wasn't searched for in DFT.", "zero_point_terms": "They are harmonic, from the vibrations of 20 atoms at and around the reacting bonds, with all the others held. Each is for r²SCAN+rVV10's own states, and needn't suit a method whose value is between others."}, "known_errors": ["This sort of step missed our check against measurements. Against 3 measured activation energies of hydrides' and HCl's sticking on Si(001) and Ge(001), with zero-point terms added and the lowest of our mechanisms for each, r²SCAN+rVV10 was off by 0.33 eV on average (98% of their mean size), and too low in each. On the same structures the error was 0.26 eV (77%) in HSE06-D3(BJ), 0.21 eV (62%) in rev-vdW-DF2, 0.19 eV (57%) in RPBE. An apparent activation energy of sticking is only a rough measure of the saddle's energy from the gas.", "In 94 random steps of this kind, a second search with two to four times the tries found a path more than 0.1 eV lower, or one with no barrier, in 6, where barriers averaged 1.0 eV. Six slower ones hadn't ended, and neither search can find a mechanism that wasn't among its routes.", "On our structures, mostly of non-metals, VASP's single points repeated 133 of r²SCAN+rVV10's barriers to 0.008 eV on average (1% of their mean size), and 159 reaction energies to 0.012 eV (1%). A finer k-mesh moved such values by under 0.01 eV on average (under 1%), and by 0.17 eV at most.", "Energies are electronic ones, extrapolated to no smearing, with no zero-point, thermal or entropy terms and no spin–orbit coupling. They hold for this slab and coverage, and the slab's size wasn't varied for this case."], "reacting_bonds": {"site_and_mechanism": "Ga(CH₃)₂ goes to a surface Si atom and CH₃ to the other", "bonds_to_form": ["Ga89–Si5", "C90–Si1"], "bonds_to_break": ["Ga89–C90"]}, "outcome": "No barrier was found along this path. DFT followed it downhill to the reacted state. It starts 0.28 eV below the reactants apart, with the gas's nearest atom 2.6 Å from one of the surface's. The gas can also stay whole, as the adsorbed complex, and the barrier from that is unknown.", "values": [{"quantity": "barrier from the path's start to its end", "definition": "No saddle was found, in r²SCAN+rVV10. The other methods didn't test that.", "eV": {"r²SCAN+rVV10": 0.0}}, {"quantity": "adsorption energy", "definition": "The energy of the adsorbed complex less that of the reactants apart. It's negative where the gas binds, before it reacts. Only places near the reacting sites were searched.", "eV": {"r²SCAN+rVV10": -0.48, "HSE06-D3(BJ)": -0.58, "rev-vdW-DF2": -0.68, "RPBE": 0.12}, "agreement": "The slab's 3 methods with dispersion agree on the sign, and span 0.20 eV, or 42% of r²SCAN+rVV10's value. RPBE, without dispersion, has the opposite sign to r²SCAN+rVV10.", "zero_point_term_to_add_eV": {"r²SCAN+rVV10": 0.03}}, {"quantity": "reaction energy", "definition": "The energy of the path's end less that of the reactants apart. It's negative where the step releases energy. The product is the minimum in which this path ends, and may not be the lowest.", "eV": {"r²SCAN+rVV10": -3.03, "HSE06-D3(BJ)": -3.2, "rev-vdW-DF2": -3.04, "RPBE": -2.23}, "agreement": "The slab's 3 methods with dispersion agree on the sign, and span 0.17 eV, or 6% of r²SCAN+rVV10's value. RPBE, without dispersion, has the same sign as r²SCAN+rVV10.", "zero_point_term_to_add_eV": {"r²SCAN+rVV10": 0.08}}], "states": {"about": "All of these are r²SCAN+rVV10's, unless a key names another method. An atom's number is its place in the cell, and a bonded neighbour is any atom within about 1.3 times the sum of the covalent radii, which at a saddle can be a mere contact. Energies count from the surface before the step, with any arriving gas far away. Bader's charges are left out where their basins were doubtful, and on a slab with covalent bonds between like atoms, where their signs can mislead. Löwdin's are on another scale, and are too positive by the electrons that their orbitals miss, as their mean shows. Atoms' moments are Hirshfeld's. A slab's gap and edges are those of the whole thin slab at its k-points, surface states and underside included, so they aren't the material's own. Those points omit Γ, so they can overstate even the slab's gap, and serve only to compare states. Where a molecule has no bound empty level, its LUMO is a state of its box. The dipole is the whole cell's, and is positive where its positive end is on top.", "in_order": [{"state": "the surface before the step", "is": "a minimum", "bonded_neighbours_Å": {"Si1": "Si10 2.33, Si14 2.33, Si13 2.33", "Si5": "Si18 2.33, Si14 2.33, Si17 2.33"}, "loewdin_charges_e": {"Si1": 0.03, "Si5": 0.03, "mean of all atoms": 0.04}, "moments_muB": {"cell": 0.0, "Si1": -0.58, "Si5": 0.58}, "gap_eV": {"r²SCAN+rVV10": 1.05, "HSE06-D3(BJ)": 1.42}, "band_edges_from_the_vacuum_eV": {"r²SCAN+rVV10": {"highest_filled": -5.02, "lowest_empty": -3.98}, "HSE06-D3(BJ)": {"highest_filled": -5.24, "lowest_empty": -3.82}}, "dipole_e_Å": -0.02}, {"state": "the arriving gas", "is": "a molecule of GaC₃H₉", "lengths_Å": {"Ga89–C90": 1.96}, "bonded_neighbours_Å": {"Ga89": "C94 1.96, C90 1.96, C98 1.96", "C90": "H92 1.09, H93 1.09, H91 1.09, Ga89 1.96"}, "loewdin_charges_e": {"Ga89": 0.96, "C90": -0.8, "mean of all atoms": 0.03}, "homo_lumo_gap_eV": {"r²SCAN+rVV10": 5.45, "HSE06-D3(BJ)": 6.18}}, {"state": "the adsorbed complex", "is": "a minimum off the path, the lowest that was found with the gas whole, which may lie at another site", "energy_eV": -0.48, "lengths_Å": {"Ga89–C90": 1.99, "Ga89–Si5": 2.61, "H91–H82": 2.27}, "bonded_neighbours_Å": {"Si5": "Si14 2.35, Si17 2.36, Si18 2.36, Ga89 2.61", "H82": "Si2 1.49", "Ga89": "C90 1.99, C98 1.99, C94 1.99, Si5 2.61", "C90": "H91 1.09, H93 1.09, H92 1.09, Ga89 1.99", "H91": "C90 1.09"}, "loewdin_charges_e": {"Si5": -0.04, "H82": -0.03, "Ga89": 0.63, "C90": -0.77, "H91": 0.18, "mean of all atoms": 0.04}, "gap_eV": {"r²SCAN+rVV10": 0.55, "HSE06-D3(BJ)": 0.94}, "dipole_e_Å": -0.56}, {"state": "the path's start", "is": "no minimum, but the point from which DFT's free relaxation began, as the potential's search placed it", "energy_eV": -0.28, "lengths_Å": {"Ga89–Si5": 4.38, "C90–Si1": 3.94, "Ga89–C90": 1.96}}, {"state": "the path's end", "is": "a minimum", "energy_eV": -3.03, "lengths_Å": {"Ga89–Si5": 2.41, "C90–Si1": 1.89, "Ga89–C90": 3.77}, "bonded_neighbours_Å": {"Si1": "C90 1.89, Si14 2.35, Si13 2.35, Si10 2.35", "Si5": "Si17 2.35, Si18 2.35, Si14 2.36, Ga89 2.41", "Ga89": "C94 1.96, C98 1.96, Si5 2.41", "C90": "H93 1.09, H92 1.09, H91 1.10, Si1 1.89"}, "loewdin_charges_e": {"Si1": 0.36, "Si5": -0.06, "Ga89": 0.67, "C90": -0.72, "mean of all atoms": 0.04}, "gap_eV": {"r²SCAN+rVV10": 1.26, "HSE06-D3(BJ)": 1.68}, "dipole_e_Å": 0.22}]}, "structures": {"about": "Positions in Å of the reacting groups and the atoms that hold them, with the vacuum along +z. The slab is periodic in its plane, so two bonded atoms may be printed a cell apart. The minima and saddles are r²SCAN+rVV10's.", "the path's start": "Si1 0.00 2.21 17.60; Si5 1.93 5.55 17.61; Si10 0.00 -0.01 16.90; Si13 -1.93 3.33 16.92; Si14 1.93 3.33 16.94; Si17 0.00 6.66 16.91; Si18 3.85 6.66 16.91; Ga89 1.30 5.49 21.95; C90 0.54 3.88 21.12; H91 -0.05 4.17 20.25; H92 1.32 3.19 20.78; H93 -0.13 3.35 21.80; C94 3.14 6.06 21.56; H95 3.12 6.86 20.81; H96 3.63 6.46 22.45; H97 3.74 5.25 21.15; C98 0.21 6.53 23.21; H99 0.34 6.09 24.21; H100 0.52 7.57 23.27; H101 -0.85 6.49 22.97", "the path's end": "Si1 0.01 2.24 17.70; Si5 1.92 5.54 17.73; Si10 0.00 0.02 16.92; Si13 -1.91 3.32 16.89; Si14 1.92 3.34 16.89; Si17 0.01 6.64 16.91; Si18 3.83 6.64 16.91; Ga89 1.97 5.53 20.13; C90 0.05 2.32 19.60; H91 -0.17 3.35 19.92; H92 1.04 2.04 19.97; H93 -0.69 1.67 20.05; C94 3.47 4.73 21.11; H95 4.16 5.53 21.39; H96 3.11 4.27 22.04; H97 4.03 3.99 20.53; C98 0.55 6.40 21.16; H99 0.39 5.90 22.12; H100 0.87 7.43 21.37; H101 -0.40 6.46 20.62"}, "run_times": ["relaxations with the learned potential PET-MAD and D3(BJ) (88 atoms): 55 s on 8 vCPUs (AMD EPYC).", "r²SCAN+rVV10 relaxation in our DFT code, with the learned potential PET-MAD choosing the steps, 8 runs (88 to 101 atoms): 64 to 518 s each on 16 vCPUs (AMD EPYC, Intel Xeon).", "r²SCAN+rVV10 single point in our DFT code, with a search for lower electronic states, 10 runs (88 to 101 atoms): 147 to 574 s each on 16 vCPUs (AMD EPYC, Intel Xeon).", "search for the step's paths with the learned potential PET-MAD and D3(BJ) (101 atoms): 1,390 s on 16 vCPUs (Intel Xeon).", "r²SCAN+rVV10 relaxation of a molecule in our DFT code, with the learned potential PET-MAD choosing the steps (13 atoms): 19 s on 8 vCPUs (AMD EPYC).", "r²SCAN+rVV10 single point of a molecule in our DFT code, with a search for lower electronic states (13 atoms): 30 s on 8 vCPUs (AMD EPYC).", "r²SCAN+rVV10 search for saddles and their ends in our DFT code, with the learned potential PET-MAD choosing the steps (101 atoms): 1,228 s on 16 vCPUs (Intel Xeon).", "rev-vdW-DF2 single point of a molecule in our DFT code, with a search for lower electronic states (13 atoms): 15 s on 8 vCPUs (AMD EPYC).", "RPBE single point of a molecule in our DFT code, with a search for lower electronic states (13 atoms): 14 s on 8 vCPUs (AMD EPYC).", "HSE06-D3(BJ) single point of a molecule in our DFT code, with a search for lower electronic states (13 atoms): 25 s on 8 vCPUs (AMD EPYC).", "rev-vdW-DF2 single point in our DFT code, with a search for lower electronic states (88 atoms): 106 s on 16 vCPUs (AMD EPYC).", "RPBE single point in our DFT code, with a search for lower electronic states (88 atoms): 96 s on 16 vCPUs (AMD EPYC).", "HSE06-D3(BJ) single point in our DFT code, with a search for lower electronic states (88 atoms): 16 s on one H200.", "rev-vdW-DF2 single points on 2 structures in our DFT code, with a search for lower electronic states (101 atoms): 171 s on 16 vCPUs (Intel Xeon 6975P-C).", "RPBE single points on 2 structures in our DFT code, with a search for lower electronic states (101 atoms): 141 s on 16 vCPUs (Intel Xeon 6975P-C).", "HSE06-D3(BJ) single points on 2 structures in our DFT code, with a search for lower electronic states (101 atoms): 31 s on one H100.", "r²SCAN+rVV10 force constants by finite differences in our DFT code, 3 runs (88 to 101 atoms): 1,069 to 2,685 s each on 16 vCPUs (AMD EPYC, Intel Xeon).", "r²SCAN+rVV10 force constants by finite differences in our DFT code (13 atoms): 217 s on 8 vCPUs (AMD EPYC)."]}